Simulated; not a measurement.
{"formula": "Sc2Pt4GaGe", "space_group": "Amm2", "property": "plasma frequency and Fermi velocity", "method": {"name": "r²SCAN", "program": "The DFT code and BoltzTraP2 26.3.1", "known_error": "In our tests on 28 metals, its plasma frequencies missed the measured ones by 13% in the median and were mostly too high, most of all in the magnets Fe and FeSn, at 1.7 and 2.6 times the measured."}, "notes": ["BoltzTraP2 interpolated the bands from 700 irreducible k-points. The sums over the Fermi surface are at 300 K, without spin–orbit coupling. The plasma frequency is Drude's, unscreened. All electrons are taken to have one mean free path λ, which isn't calculated. Correlations that make electrons heavier are left out."], "values": {"plasma_frequency_eV": 3.42, "rms_fermi_velocity_1e5_m_per_s": 5.07, "resistivity_times_mean_free_path_1e-16_ohm_m2": 23.1, "lowest_plasma_frequency_eV": 2.38, "highest_plasma_frequency_eV": 4.64, "resistivity_times_mean_free_path_along_best_axis_1e-16_ohm_m2": 13.0, "resistivity_times_mean_free_path_along_worst_axis_1e-16_ohm_m2": 41.6}, "structure": {"cell": {"a": 7.178, "b": 3.531, "c": 10.458}, "sites": [["Sc", "2a", 0, 0, 0], ["Sc", "2b", 0.5, 0, 0.0726], ["Pt", "4c", 0.2022, 0, 0.6658], ["Pt", "4c", 0.2994, 0, 0.4075], ["Ga", "2a", 0, 0, 0.2788], ["Ge", "2b", 0.5, 0, 0.7942]], "relaxed_in": "r²SCAN", "starting_structure": "a calculated one from the Open Quantum Materials Database"}, "ground_state": {"method": "r²SCAN", "program": "dft", "energy_above_hull_meV_per_atom": 5, "magnetic_order": "none"}, "notes_on_the_results": {"notes": ["The plasma frequency is 4.64 eV along b, 2.81 along c and 2.38 along a, with a root mean square of 3.42. On their own k-mesh, these sums have 0.29 states per eV and atom at the Fermi level.", "The resistivity times λ is 13.0 × 10⁻¹⁶ Ω m² along b, 35.0 along c and 41.6 along a, with a harmonic mean of 23.1."]}, "run_times": {"this_property": ["r²SCAN single point with band energies (8 atoms, 324 k-points, bands at 120 k-points): 29 s on 4 vCPUs (AMD EPYC).", "r²SCAN single point with band energies, 4 runs (8 atoms, 324 k-points): from 19 s (bands at 285 k-points) to 38 s (bands at 700 k-points) on 16 vCPUs (AMD EPYC), summing to 96 s.", "BoltzTraP2, band interpolation and Boltzmann transport, 3 runs (8 atoms, 5 bands): from 6 s (120 irreducible k-points) to 8 s (700 irreducible k-points) on 4 vCPUs (AMD EPYC), summing to 20 s.", "Together these used 29 vCPU-minutes."]}}